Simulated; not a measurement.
{"formula": "Ba2Ir2In3", "space_group": "C2/m", "property": "Mössbauer parameters", "of": {"nucleus": "193Ir"}, "method": {"name": "r²SCAN", "program": "dft", "known_error": "These runs use's own PAW data, which differ from the ground state's."}, "notes": ["Spin–orbit coupling is left out, which can move the gradients at and beside Ir and In. In our tests it moved some heavy elements' by next to nothing, and Bi's in Bi₂Se₃ by over half."], "values": {"sites": {"Ir": {"isomer_shift_mm_per_s": 0.04, "quadrupole_splitting_mm_per_s": 4.2, "Vzz_1e21_V_per_m2": 25.3, "asymmetry": 0.69, "Vzz_axis": "at 85° to its shortest bond (to In)"}}}, "structure": {"cell": {"a": 11.623, "b": 4.411, "c": 8.17, "beta": 118.61}, "sites": [["Ba", "4i", 0.3578, 0, 0.2308], ["Ir", "4i", 0.3807, 0, 0.7938], ["In", "2a", 0, 0, 0], ["In", "4i", 0.149, 0, 0.44]], "relaxed_in": "r²SCAN", "starting_structure": "a calculated one from the Alexandria database"}, "ground_state": {"method": "r²SCAN", "program": "dft", "energy_above_hull_meV_per_atom": 63, "magnetic_order": "none"}, "notes_on_the_results": {"notes": ["The parameters are for atoms at rest. Velocities are for the γ ray of 73 keV. The splitting has the sign of eQVzz, for the ground level's tabulated quadrupole moment Q of +751 mb (Stone, IAEA, INDC(NDS)-0833, 2021).", "By Löwdin's projections in the DFT code, Ir's d orbitals hold 8.24 electrons, and dxy + dx²−y² − (dxz + dyz)/2 − dz² is −0.14, with z along the axis of Vzz. These counts move charge from anions to cations, so they compare only between sites with like neighbours, and to about 0.03 electron. A positive imbalance makes Vzz more positive, but uneven p orbitals, which aren't counted, often outweigh it.", "The isomer shift is against Ir metal, from the density at the nucleus by a straight line that is fitted to the measured shifts of 7 sites. So few sites make the known error itself unsure, and five of them are complex ions, which we calculated in salts of our own choice."]}, "run_times": {"this_property": ["r²SCAN single point with electric field gradients (7 atoms, 2,304 k-points): 30 s on 16 vCPUs (Intel Xeon).", "r²SCAN single point with electric field gradients on a coarser k-mesh as a check (7 atoms, 1,152 k-points): 90 s on 4 vCPUs (Intel Xeon).", "r²SCAN single point (7 atoms, 480 k-points): 19 s on 16 vCPUs (Intel Xeon).", "Together these used 19 vCPU-minutes."]}}